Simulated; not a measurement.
{"formula": "La2Co2SnC", "space_group": "Immm", "property": "altermagnetism and spin splitting", "method": {"name": "r²SCAN", "program": "dft", "known_error": "Its classing of a given order agreed with a second analysis for all 137 antiferromagnets in our tests, so it is as sure as the calculated order and structure."}, "notes": ["The values leave out spin–orbit coupling.", "The remaining notes are on the crystal's structure and ground state.", "r²SCAN puts the magnetic metals Cr, Fe and Co too low in energy beside many of their compounds, so one that has been made can seem unstable, most of all where that element is among its competing phases.", "r²SCAN can give a metal moments that are too large, or that the real one lacks, and can choose the wrong order."], "values": {"is_altermagnet": false, "largest_spin_moment_within_a_sphere_μB": 0.86}, "structure": {"cell": {"a": 4.379, "b": 6.179, "c": 8.98}, "sites": [["La", "4i", 0, 0, 0.3096], ["Co", "4g", 0, 0.2169, 0], ["Sn", "2b", 0, 0.5, 0.5], ["C", "2d", 0.5, 0, 0.5]], "relaxed_in": "r²SCAN", "starting_structure": "a calculated one, made by putting other elements into a structure from the Materials Project or the Crystallography Open Database and relaxing it with the learned potential PET-OMat"}, "ground_state": {"method": "r²SCAN", "program": "dft", "energy_above_hull_meV_per_atom": 108, "magnetic_order": "antiferromagnetic"}, "notes_on_the_results": {"notes": ["In the calculated order, spins are parallel out to 2.68 Å, and opposed in all of the Co–Co pairs at 3.50 Å and in none at 4.38 Å. The real crystal's pattern can be another.", "It isn't an altermagnet, since a translation takes one spin's atoms to the other's, which makes the two spins' bands the same at every k-point. None of the orders that were searched is one."]}}